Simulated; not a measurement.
{"formula": "CaCu3Al2", "space_group": "Cmmm", "property": "relaxed structure and formation energy", "method": {"name": "r²SCAN", "program": "dft", "known_error": "On alloys and other crystals with few anions or none in our tests, it missed measured formation enthalpies by 0.05 eV per atom and volumes by 1.5% on average. Its competing phases and elements may have used any of our builds. Put on one zero, their energies agreed within 0.13 meV per atom in nine of ten, but about one magnetic run in fifty ended in another state."}, "notes": ["A learned potential took the relaxation's first steps, and DFT finished it. No distortion of lower symmetry was looked for, except any that an order of spins or orbitals brings, so the crystal may be unstable against one.", "The hull is built from a list of measured and predicted phases of these elements, in the same method. Most of those were relaxed by a learned potential and then loosely by DFT, which in a few left the potential's cell as it was.", "In our tests the cohesive energies of 22 transition metals missed by 0.4 eV per atom on average, and a compound carries its elements' errors in proportion.", "The states at the Fermi level are averaged over about 0.1 eV.", "A label such as Cu1 counts that element's sites, in the structure's order.", "The formation energy is relative to fcc Ca, fcc Cu and fcc Al."], "caution": "Some of these results are doubtful; see the notes after them.", "values": {"formation_energy_eV_per_atom": -0.298, "energy_above_hull_meV_per_atom": 12, "cohesive_energy_eV_per_atom": 3.79, "band_gap_eV": 0.0, "states_at_fermi_level_per_eV_per_atom": 0.37, "unenhanced_sommerfeld_coefficient_mJ_per_K2_per_mol_of_atoms": 0.88, "density_g_per_cm3": 4.91, "volume_Å3_per_atom": 16.05, "magnetic_order": "none", "dimensions_of_bonding": 3, "is_polar": false, "nearest_neighbours_Å": {"Cu–Cu": 2.52, "Cu–Al": 2.55, "Ca–Cu": 2.99}, "neighbours": {"Ca": "10 Cu (2 at 2.99, 4 at 3.02 and 4 at 3.33 Å) and 8 Al at 3.30 Å", "Cu1": "4 Cu at 2.52 Å, 4 Al at 2.59 Å and 4 Ca at 3.33 Å [icosahedron]", "Cu2": "5 Cu (2 at 2.52, 1 at 2.95 and 2 at 3.04 Å), 4 Al at 2.55 Å and 3 Ca (1 at 2.99 and 2 at 3.02 Å)", "Al": "6 Cu (4 at 2.55 and 2 at 2.59 Å), 2 Al at 2.63 Å and 4 Ca at 3.30 Å [icosahedron]"}, "lowest_mixture_of_other_formulas": [{"formula": "CaCu2Al", "space_group": "P6_3/mmc", "share_of_atoms": 0.5, "formation_energy_eV_per_atom": -0.279, "structure_is_from": "Alexandria"}, {"formula": "CaCu6Al5", "space_group": "Fddd", "share_of_atoms": 0.5, "formation_energy_eV_per_atom": -0.342, "structure_is_by_analogy": true}], "energy_above_that_mixture_meV_per_atom": 12}, "structure": {"cell": {"a": 5.261, "b": 8.933, "c": 4.099}, "sites": [["Ca", "2a", 0, 0, 0], ["Cu", "2c", 0.5, 0, 0.5], ["Cu", "4i", 0, 0.335, 0], ["Al", "4f", 0.25, 0.25, 0.5]], "relaxed_in": "r²SCAN", "before_relaxation": {"source": "a guess, made by putting other elements into another crystal's structure, and relaxing or resizing it with learned potentials", "space_group": "Cmmm", "cell": {"a": 5.287, "b": 8.842, "c": 4.102}, "sites": [["Ca", "2a", 0, 0, 0], ["Cu", "2c", 0.5, 0, 0.5], ["Cu", "4i", 0, 0.3366, 0], ["Al", "4f", 0.25, 0.25, 0.5]]}}, "notes_on_the_results": {"notes": ["Learned potentials relaxed some other structures of this formula and put them higher, and DFT didn't calculate them, so one may still be lower. The nearest is in space group P6/mmm, and is estimated to lie about 15 meV per atom higher.", "The relaxed crystal is itself among the listed phases, one built by analogy with a form of CeCu₃Al₂.", "No lower state came from starting with parallel spins."]}, "run_times": {"relaxation_and_ground_state": ["The learned potential PET-MAD, first guess at the structure, which DFT may not use (6 atoms): 13 s on 4 vCPUs (AMD EPYC).", "r²SCAN single point, 5 runs (6 atoms): from 7 s (336 k-points, light settings) to 16 s (864 k-points) on 4 vCPUs (AMD EPYC), summing to 50 s.", "r²SCAN relaxation (6 atoms, 360 k-points, 6 steps): 17 s on 4 vCPUs (AMD EPYC).", "r²SCAN relaxation (6 atoms, 864 k-points, 4 steps): 12 s on 16 vCPUs (AMD EPYC).", "r²SCAN single point with band energies (6 atoms, 504 k-points, bands at 347 k-points): 7 s on 16 vCPUs (AMD EPYC).", "Together these used 10 vCPU-minutes."]}}